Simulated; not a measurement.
{"formula": "SrMn4O8", "space_group": "C2/m", "property": "lattice thermal conductivity", "of": {"temperature_K": 600}, "method": {"name": "the phonons' Boltzmann equation with three-phonon, four-phonon and isotope scattering but none by spins, and wave-like tunnelling between branches, on forces from r²SCAN+U", "program": "The DFT code, phono3py 4.13 and FourPhonon 1.3, with our own scripts for the force constants", "known_error": "In our test of r²SCAN near 300 K on 44 crystals that are bonded in three dimensions, it lay typically 13% above single crystals' measured values and 50% above polycrystals', and one in ten was off by a factor of 2. None of those was a metal or a magnet, or held hydrogen."}, "notes": ["The crystal is taken as perfectly ordered, and any mixing of its elements on one kind of site, as in a solid solution, would usually lower the conductivity, and greatly if their masses differ widely.", "The conductivity is a mean over directions, for the perfect lattice as it is at 0 K, whether or not that survives to this temperature.", "The force constants were fitted to the forces in 108 randomly displaced supercells, with Born charges found by perturbation theory with PBEsol+U, on the crystal as relaxed in that, with a U of 3.9 eV on Mn.", "The forces are those of the ferromagnetic state that was calculated, at 0 K. Heat that the spins carry is left out, and so is their scattering of phonons. That scattering would lower the lattice's part, above all where the spins are disordered. In our test at 300 K, MnF₂, MnO and MnTe, and NiO and Fe₂O₃ with a U, came out at 0.7 to 1.4 times their measured conductivities, but Cr₂O₃ at 3.4 times.", "The strongest bonds set the cubic forces' share, which says little of a loosely held atom.", "The carriers' medians are weighted by the heat that each mode carries, and that of the free path needn't be the product of the other two. These medians follow whichever modes still carry the heat, so more scattering can raise them.", "The carriers' speed along a direction is only its part that way, and the figures that name no direction are of the mean.", "Branches are counted from the lowest at each wavevector.", "The phonons' mesh has 630 wavevectors, and a listed mode's share of the heat is that of all its equivalent wavevectors together. The modes nearest Γ also stand for the longer waves that the mesh misses, so their shares, and those of the lowest frequencies, depend on the mesh.", "Tunnelling between branches is in the conductivity, and is left out of the shares of the heat and of the medians.", "An element's sites are numbered in the order in which the structure lists them.", "The heat capacity and the diffusivity too are the vibrations' alone.", "Wavevectors q are in the reciprocal axes of the conventional cell.", "The remaining notes are on the crystal's structure and ground state.", "In our tests on oxides, the gap in r²SCAN with a U missed measured ones by 0.5 eV on average, and was about as often too wide as too narrow.", "r²SCAN+U can choose the wrong magnetic order, or give one to a crystal that really has none."], "caution": "The crystal's structure or ground state is in some doubt; see the notes after the results.", "structure": {"cell": {"a": 10.613, "b": 5.684, "c": 7.637, "beta": 128.12}, "sites": [["Sr", "2a", 0, 0, 0], ["Mn", "4h", 0, 0.2515, 0.5], ["Mn", "4i", 0.2589, 0, 0.5158], ["O", "4i", 0.0269, 0, 0.3559], ["O", "4i", 0.4806, 0, 0.6529], ["O", "8j", 0.2309, 0.2414, 0.3192]], "relaxed_in": "r²SCAN+U (U = 1.7 eV on Mn)", "starting_structure": "a calculated one from the Alexandria database"}, "values": {"conductivity_W_per_m_K": 5.4, "conductivity_by_axis_W_per_m_K": {"a": 4.6, "b": 9.4, "c": 3.2}, "principal_conductivities_W_per_m_K": [2.2, 4.6, 9.4], "isotopically_pure_conductivity_W_per_m_K": 5.4, "conductivity_in_100_nm_grains_W_per_m_K": 4.6, "conductivity_by_axis_within_one_100_nm_grain_W_per_m_K": {"a": 3.8, "b": 8.3, "c": 2.6}, "frequency_below_which_heat_is_carried_in_100_nm_grains_cm-1": {"50%": 149, "90%": 370}, "percent_of_heat_by_the_lowest_three_branches_in_100_nm_grains": 34, "lattice_thermal_diffusivity_mm2_per_s": 2.0, "isochoric_heat_capacity_MJ_per_m3_K": 2.73, "heat_carriers": {"median_free_path_nm": 7.3, "median_speed_km_per_s": 3.9, "median_lifetime_ps": 1.9, "percent_of_heat_capacity_that_carries_half_the_heat": 3.0}, "heat_carriers_along_the_best_direction": {"median_speed_km_per_s": 4.1, "median_lifetime_ps": 1.4, "percent_of_heat_capacity_that_carries_half_the_heat": 2.3}, "heat_carriers_along_the_worst_direction": {"median_speed_km_per_s": 2.6, "median_lifetime_ps": 7.1, "percent_of_heat_capacity_that_carries_half_the_heat": 0.23}, "frequency_below_which_heat_is_carried_cm-1": {"50%": 127, "90%": 353}, "percent_of_heat_by_frequency_cm-1": {"0 to 50": 21, "50 to 100": 20, "100 to 150": 16, "150 to 200": 10, "200 to 250": 9, "250 to 300": 8, "300 to 350": 6, "350 to 400": 4, "400 to 450": 1, "over 450": 5}, "percent_of_heat_by_branch": {"1": 13, "2": 15, "3": 14, "4": 6, "5": 9, "6": 2, "7 to 39": 41}, "modes_that_carry_the_most_heat": [{"branch": 2, "at": "q = (0, 1/9, 0)", "equivalent_wavevectors": 2, "frequency_cm-1": 28, "speed_km_per_s": 4.3, "lifetime_ps": 51, "percent_of_heat": 2.4}, {"branch": 2, "at": "q = (1/5, 0, −1/7)", "equivalent_wavevectors": 2, "frequency_cm-1": 27, "speed_km_per_s": 4.0, "lifetime_ps": 47, "percent_of_heat": 2.0}, {"branch": 3, "at": "q = (0, 1/9, 0)", "equivalent_wavevectors": 2, "frequency_cm-1": 52, "speed_km_per_s": 6.8, "lifetime_ps": 11, "percent_of_heat": 1.4}, {"branch": 3, "at": "q = (0, 0, 1/7)", "equivalent_wavevectors": 2, "frequency_cm-1": 43, "speed_km_per_s": 5.2, "lifetime_ps": 16, "percent_of_heat": 1.3}, {"branch": 3, "at": "q = (0, 1/9, 1/7)", "equivalent_wavevectors": 4, "frequency_cm-1": 57, "speed_km_per_s": 6.1, "lifetime_ps": 7.1, "percent_of_heat": 1.2}, {"branch": 2, "at": "q = (0, 1/9, 1/7)", "equivalent_wavevectors": 4, "frequency_cm-1": 42, "speed_km_per_s": 4.0, "lifetime_ps": 15, "percent_of_heat": 1.2}, {"branch": 1, "at": "q = (0, 1/9, 1/7)", "equivalent_wavevectors": 4, "frequency_cm-1": 33, "speed_km_per_s": 3.8, "lifetime_ps": 16, "percent_of_heat": 1.1}, {"branch": 1, "at": "q = (1/5, 0, 0)", "equivalent_wavevectors": 2, "frequency_cm-1": 31, "speed_km_per_s": 4.1, "lifetime_ps": 22, "percent_of_heat": 1.1}], "heat_capacity_weighted_anharmonic_linewidth_percent_of_frequency": 2.7, "cubic_forces_at_classical_thermal_displacements_percent_of_harmonic": 19, "four_phonon_percent_of_heat_carrying_phonons_scattering": 13, "tunnelling_percent_of_conductivity": 11}, "ground_state": {"method": "r²SCAN+U", "program": "dft", "energy_above_hull_meV_per_atom": 28, "magnetic_order": "ferromagnetic", "kind_of_order_is_decided_in_this_method": false}, "notes_on_the_results": {"notes": ["The direction of the lowest principal value lies 2° from the normal to a and b.", "The conductivity would be 14% higher without four-phonon scattering, and unchanged in the relaxation-time approximation.", "Our own correction for the longest sound waves, which phono3py's mesh samples poorly, gives 8% of the conductivity.", "The grains' walls are taken to scatter every phonon. The conductivity in grains includes 0.58 W/(m K) of tunnelling, which was calculated again with the walls' scattering added to the modes' widths. The values by axis within one grain include tunnelling.", "Tunnelling isn't calculated again for the mean values without four-phonon scattering and with one isotope of each element, but is held at 0.58 W/(m K).", "By the fitted force constants, the lowest optical mode at Γ is 87 cm⁻¹, moving the atoms mostly along b, with 79% of its kinetic energy on Sr and 15% on Mn; and the lowest mode of the waves that double the cell, at q = (0, 0, 1/2), is 43 cm⁻¹, moving the atoms mostly along b, with 65% of its kinetic energy on Mn (34% on Mn1 and 31% on Mn2) and 35% on O (16% on O3 and 10% on O2). A mode can be low because its atoms are heavy, so these shares needn't show which atom is held most loosely.", "A separate calculation of its harmonic spectrum, by frozen waves, found no imaginary mode at its own wavevectors.", "The remaining notes are on the crystal's structure and ground state.", "The magnetic order is undecided, since the lowest states are too close to rank with confidence.", "The gap depends on the order: in r²SCAN+U and on the same k-points, another state, with opposed spins and no net moment, has a gap that is 0.09 eV wider."]}, "run_times": {"this_property": ["Drawing of randomly displaced supercells: 2 s on 4 vCPUs (AMD EPYC).", "r²SCAN+U single point, 112 runs (spin-polarised): from 14 s (39 atoms, 9 k-points) to 58 s (65 atoms, 12 k-points) on 16 vCPUs (AMD EPYC), summing to 55 min.", "PBEsol+U single point, 4 runs (13 atoms, spin-polarised): from 8 s (36 k-points, light settings) to 13 s (48 k-points) on 4 vCPUs (AMD EPYC), summing to 43 s.", "PBEsol+U single point (13 atoms, 245 k-points, spin-polarised): 11 s on 16 vCPUs (AMD EPYC).", "PBEsol+U search for the lowest filling of the orbitals, 2 runs (13 atoms, 16 k-points, spin-polarised, light settings): 5 to 7 s each on 4 vCPUs (AMD EPYC).", "PBEsol+U relaxation (13 atoms, 100 k-points, spin-polarised, 6 steps): 14 s on 16 vCPUs (AMD EPYC).", "PBEsol+U single point with band energies, 3 runs (13 atoms, 245 k-points, spin-polarised): from 15 s (bands at 34 k-points) to 28 s (bands at 221 k-points) on 16 vCPUs (AMD EPYC), summing to 63 s.", "PBEsol+U DFPT permittivity and Born charges with their ground state (13 atoms, 135 k-points, further k-points of its own for the field's response, spin-polarised): 45 s on 16 vCPUs (AMD EPYC).", "phono3py and FourPhonon, phonon Boltzmann transport with three-phonon scattering and randomly sampled four-phonon processes, after a fit of force constants to given forces (13 atoms, 630 three-phonon q-points): 7.3 min on 16 vCPUs (AMD EPYC).", "Together these used 17 vCPU-hours."]}}